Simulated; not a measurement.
{"formula": "Ce3Ni2Si8", "space_group": "Cmmm", "property": "altermagnetism and spin splitting", "method": {"name": "r²SCAN", "program": "dft", "known_error": "Its classing of a given order agreed with a second analysis for all 137 antiferromagnets in our tests, so it is as sure as the calculated order and structure."}, "notes": ["The remaining notes are on the crystal's structure and ground state.", "r²SCAN leaves the 4f electron of trivalent Ce at the Fermi level, which can make an insulator a metal. A partly filled 4f shell has several states in r²SCAN, and a calculation can end in one that is up to 0.1 eV per atom above the lowest.", "r²SCAN can give a metal moments that are too large, or that the real one lacks, and can choose the wrong order."], "structure": {"cell": {"a": 4.16, "b": 25.699, "c": 4.246}, "sites": [["Ce", "2a", 0, 0, 0], ["Ce", "4j", 0, 0.3134, 0.5], ["Ni", "4i", 0, 0.1321, 0], ["Si", "4i", 0, 0.2237, 0], ["Si", "4i", 0, 0.4053, 0], ["Si", "4j", 0, 0.0957, 0.5], ["Si", "4j", 0, 0.4539, 0.5]], "relaxed_in": "r²SCAN", "starting_structure": "a measured one from the Crystallography Open Database"}, "values": {"is_altermagnet": false, "largest_spin_moment_within_a_sphere_μB": 0.86}, "ground_state": {"method": "r²SCAN", "program": "dft", "energy_above_hull_meV_per_atom": 55, "magnetic_order": "antiferromagnetic"}, "notes_on_the_results": {"notes": ["In the calculated order, spins are parallel out to 4.16 Å, and opposed in all of the Ce1–Ce1 pairs at 4.25 Å and in all of the Ce2–Ce2 pairs at 4.25 Å. An element's sites are numbered as they come in the structure. The real crystal's pattern can be another.", "It isn't an altermagnet, since a translation takes one spin's atoms to the other's, which makes the two spins' bands the same at every k-point. None of the orders that were searched is one."]}}